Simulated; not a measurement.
{"formula": "Nb3CSe3", "space_group": "P2_1/m", "property": "orbital make-up of the electronic states", "method": {"name": "r²SCAN, with Löwdin's projections of the states", "program": "our DFT code", "known_error": "In our tests on 61 crystals, our DFT code and VASP agreed within 0.05 eV on a centre and 1 point on a share nine times in ten, but another choice of orbitals often changes a share by 10 to 60% of itself, and typically moves a centre by 0.1 eV, or by 0.3 for an early metal's d and 0.7 for a metal's p."}, "notes": ["Our DFT code projects the states on free atoms' orbitals, made orthogonal by Löwdin's method, and our own script averages over energy, so counts and shares are approximate.", "A shell's centre is the mean energy of the middle 80% of its filled states, over all its element's atoms, and its marks are the means around their 10% and 90% points. Its count includes its share of the bonds, so a formally empty shell has one too.", "Energies are from the Fermi level, and states are counted down to −17 eV. A shell may have gaps between its marks, so its centre is a mean and needn't be a level. Weight in a distant band can pull a mark far out, and the centre too.", "Densities of states are of both spins, and are converged to about 5%, except beside narrow peaks and in dips. Those at the Fermi level are averaged over about 0.1 eV, so beside a steep edge they take in its tail.", "The rest of the states lies in shells that aren't named, such as most elements' outer s, or in no orbital, as between the atoms. Most metals' empty p shells aren't projected on, so their neighbours' counts and shares take in part of that weight.", "These states are calculated without spin–orbit coupling, which would split Se 4p."], "values": {"filled_shells": {"Nb 4d": {"electrons_per_atom": 4.0, "centre_eV": -3.46, "lower_mark_eV": null, "upper_mark_eV": -0.6}, "C 2p": {"electrons_per_atom": 3.2, "centre_eV": -4.73, "lower_mark_eV": -6.2, "upper_mark_eV": -3.2}, "Se 4p": {"electrons_per_atom": 4.4, "centre_eV": -3.64, "lower_mark_eV": -5.7, "upper_mark_eV": -1.6}}, "states_at_the_fermi_level_per_eV_per_atom": 0.34, "mean_states_per_eV_per_atom_in_ranges_from_the_fermi_level": {"−1.5 to 0 eV": 0.37, "−0.3 to 0 eV": 0.36, "0 to 0.3 eV": 0.27, "0 to 1.5 eV": 0.55}, "shares_at_the_fermi_level_percent": {"Nb 4d": 75, "Se 4p": 19, "C 2p": 2, "the rest": 4}, "states_at_the_fermi_level_per_eV_per_atom_of_its_element": {"Nb 4d": 0.6, "C 2p": 0.054, "Se 4p": 0.15}}, "structure": {"cell": {"a": 7.32, "b": 3.41, "c": 10.114, "beta": 90.56}, "sites": [["Nb", "2e", 0.0862, 0.25, 0.3943], ["Nb", "2e", 0.1281, 0.25, 0.8269], ["Nb", "2e", 0.694, 0.25, 0.3727], ["C", "2e", 0.11, 0.25, 0.6096], ["Se", "2e", 0.1312, 0.25, 0.1255], ["Se", "2e", 0.6175, 0.25, 0.6261], ["Se", "2e", 0.6173, 0.25, 0.1249]], "relaxed_in": "r²SCAN", "starting_structure": "a calculated one from the Alexandria database"}, "ground_state": {"method": "r²SCAN", "program": "our DFT code", "energy_above_hull_meV_per_atom": 34, "magnetic_order": "none"}, "notes_on_the_results": {"notes": ["Part of Nb 4d lies far down, among the s bands, which pull its lower mark down to −8.6 eV, so that isn't given as a value.", "Within 1.5 eV of the Fermi level the density of states, per eV and atom and averaged over about 0.1 eV, is highest (1.03) at +1.40 eV. Within 1.5 eV of the Fermi level it is lowest (0.17) at −0.95 eV."]}, "run_times": {"this_property": ["Our DFT code, r²SCAN single point with density of states (14 atoms, 200 k-points, 1,197-point k-mesh for the density of states): 50 s on 16 vCPUs (AMD EPYC)."]}}